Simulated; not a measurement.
{"formula": "Sc2AgSn", "space_group": "P4/mmm", "property": "Mössbauer parameters", "of": {"nucleus": "119Sn"}, "method": {"name": "r²SCAN", "program": "dft", "known_error": "In our tests its isomer shifts missed 27 measured ones by 0.12 mm/s on average, and its splittings were typically a quarter off, and too large for tin(II)."}, "notes": ["The parameters are for atoms at rest. Velocities are for the γ ray of 23.87 keV. The splitting has the sign of eQVzz, for the excited level's tabulated quadrupole moment Q of −132 mb (Stone, IAEA, INDC(NDS)-0833, 2021).", "The hyperfine field rests on the calculated magnetic order, leaves out its orbital and dipolar parts, and isn't given as a value. At Sb in Pd₂MnSb it was 15% too large (Phys. Rev. C 13, OSTI 7362589).", "The isomer shift is against CaSnO₃ or SnO₂, from the density at the nucleus by a straight line that is fitted to the measured shifts of 27 sites. How well it ranks similar crystals hasn't been tested.", "Spin–orbit coupling is left out, which can move the gradients at and beside Sn. In our tests it moved some heavy elements' by next to nothing, and Bi's in Bi₂Se₃ by over half.", "The gradients are those of the magnetic state, whose order, uneven filling of the orbitals or slight distortion can give a site a gradient or an asymmetry that the structure's symmetry forbids.", "The remaining notes are on the crystal's structure and ground state.", "r²SCAN can give a metal moments that are too large, or that the real one lacks, and can choose the wrong order."], "caution": "The crystal's structure or ground state is in some doubt; see the notes after the results.", "values": {"sites": {"Sn": {"isomer_shift_mm_per_s": 1.8, "quadrupole_splitting_mm_per_s": 0.85, "Vzz_1e21_V_per_m2": -10.3, "asymmetry": 0, "Vzz_axis": "along c", "contact_hyperfine_field_T": null}}}, "structure": {"cell": {"a": 4.609, "c": 4.001}, "sites": [["Sc", "2e", 0, 0.5, 0.5], ["Ag", "1a", 0, 0, 0], ["Sn", "1c", 0.5, 0.5, 0]], "relaxed_in": "r²SCAN", "starting_structure": "a calculated one from the Alexandria database"}, "ground_state": {"method": "r²SCAN", "program": "dft", "energy_above_hull_meV_per_atom": 86, "magnetic_order": "antiferromagnetic", "kind_of_order_is_decided_in_this_method": false}, "notes_on_the_results": {"notes": ["At Sn the calculation gives a contact hyperfine field of zero.", "By Löwdin's projections, Sn's valence shell holds 1.46 s and 3.50 p electrons, of which the p orbital along the axis of Vzz holds 1.17 electrons, and the two across it 1.16 each on average. These counts move charge from anions to cations, so they compare only between sites with like neighbours, and to about 0.03 electron. In our tests an imbalance of under 0.2 electron followed the gradient poorly. In a few test crystals an s electron was worth about +3.6 mm/s of shift, and a p electron −0.4.", "The remaining notes are on the crystal's structure and ground state.", "The magnetic order is undecided, since the lowest states are too close to rank with confidence."]}, "run_times": {"this_property": ["r²SCAN single point with electric field gradients, 2 runs (8 atoms, spin-polarised): 23 s (1,152 k-points) and 64 s (2,268 k-points) on 16 vCPUs (Intel Xeon).", "r²SCAN single point (8 atoms, 1,200 k-points, spin-polarised): 26 s on 16 vCPUs (Intel Xeon).", "Together these used 30 vCPU-minutes."]}}